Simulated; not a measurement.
{"formula": "ZrPd2Cu", "space_group": "I4/mmm", "property": "relaxed structure and formation energy", "method": {"name": "r²SCAN", "program": "dft", "known_error": "On alloys and other crystals with few anions or none in our tests, it missed measured formation enthalpies by 0.05 eV per atom and volumes by 1.5% on average. Its competing phases and elements may have used any of our builds. Put on one zero, their energies agreed within 0.13 meV per atom in nine of ten, but about one magnetic run in fifty ended in another state."}, "notes": ["A learned potential took the relaxation's first steps, and DFT finished it. No distortion of lower symmetry was looked for, except any that an order of spins or orbitals brings, so the crystal may be unstable against one.", "The hull is built from a list of measured and predicted phases of these elements, in the same method. Most of those were relaxed by a learned potential and then loosely by DFT, which in a few left the potential's cell as it was.", "In our tests the cohesive energies of 22 transition metals missed by 0.4 eV per atom on average, and a compound carries its elements' errors in proportion.", "The states at the Fermi level are averaged over about 0.1 eV.", "The formation energy is relative to ω-Zr (lower in r²SCAN than its usual form), fcc Pd (ferromagnetic in r²SCAN, unlike the real metal; the moments lower that metal by about 10 meV per Pd atom) and fcc Cu.", "Our list of phases has no other structure of this formula, so none was compared."], "values": {"formation_energy_eV_per_atom": -0.615, "energy_above_hull_meV_per_atom": 24, "cohesive_energy_eV_per_atom": 5.06, "band_gap_eV": 0.0, "states_at_fermi_level_per_eV_per_atom": 0.39, "unenhanced_sommerfeld_coefficient_mJ_per_K2_per_mol_of_atoms": 0.92, "density_g_per_cm3": 9.85, "volume_Å3_per_atom": 15.49, "magnetic_order": "none", "dimensions_of_bonding": 3, "is_polar": false, "nearest_neighbours_Å": {"Pd–Cu": 2.79, "Zr–Pd": 2.79}, "neighbours": {"Zr": "8 Pd at 2.79 Å and 4 Cu at 2.81 Å [cuboctahedron]", "Pd": "4 Zr at 2.79 Å, 4 Cu at 2.79 Å and 4 Pd at 2.81 Å [cuboctahedron]", "Cu": "8 Pd at 2.79 Å and 4 Zr at 2.81 Å [cuboctahedron]"}, "shortest_distances_of_other_pairs_Å": {"Zr–Zr": 3.98, "Cu–Cu": 3.98}, "lowest_mixture_of_other_formulas": [{"formula": "ZrPd3", "space_group": "P6_3/mmc", "share_of_atoms": 0.432, "formation_energy_eV_per_atom": -0.847, "structure_is_from": "the Materials Project"}, {"formula": "ZrPdCu4", "space_group": "F-43m", "share_of_atoms": 0.375, "formation_energy_eV_per_atom": -0.342, "structure_is_from": "OQMD"}, {"formula": "Zr7Pd10", "space_group": "Cmce", "share_of_atoms": 0.193, "formation_energy_eV_per_atom": -0.75, "structure_is_by_analogy": true}], "energy_above_that_mixture_meV_per_atom": 24}, "structure": {"cell": {"a": 3.975, "c": 7.844}, "sites": [["Zr", "2a", 0, 0, 0], ["Pd", "4d", 0, 0.5, 0.25], ["Cu", "2b", 0, 0, 0.5]], "relaxed_in": "r²SCAN", "before_relaxation": {"source": "a calculated one from the Open Quantum Materials Database", "space_group": "I4/mmm", "cell": {"a": 4.008, "c": 7.903}, "sites": [["Zr", "2a", 0, 0, 0], ["Pd", "4d", 0, 0.5, 0.25], ["Cu", "2b", 0, 0, 0.5]]}}, "notes_on_the_results": {"notes": ["The relaxed crystal is itself among the listed phases, one from OQMD.", "No lower state came from starting with parallel or opposed spins."]}, "run_times": {"relaxation_and_ground_state": ["The learned potential PET-MAD, first guess at the structure, which DFT may not use (4 atoms): 16 s on 4 vCPUs (Intel Xeon).", "r²SCAN single point, 8 runs: from 4 s (4 atoms, 128 k-points, spin-polarised) to 21 s (8 atoms, 300 k-points, spin-polarised, light settings) on 4 vCPUs, summing to 64 s.", "r²SCAN relaxation, 2 runs (4 atoms, 6 steps): 24 s (600 k-points) and 28 s (3,456 k-points) on 4 vCPUs.", "r²SCAN single point with band energies (4 atoms, 800 k-points, bands at 301 k-points): 5 s on 4 vCPUs (AMD EPYC 9R05).", "Together these used 9.1 vCPU-minutes."]}}